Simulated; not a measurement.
{"material": "amorphous Si₉₂B₈ oxynitride with 89% N", "family": "silicate glasses and oxynitrides", "design": {"base": "Si", "second": "B", "second_percent": 8, "third": null, "third_percent": 0, "fourth": null, "fourth_percent": 0, "nitrogen": 89}, "nominal_atomic_percent": {"B": 3.4, "N": 51.23, "O": 6.33, "Si": 39.04}, "method": "The learned potential PET-MAD-S 1.6 cooled 6 melts of about 99 atoms (starting temperature 3900 to 4200 K) at 110 to 120 K/ps, with its pressure corrected to DFT's, to 45% of their starting temperature, and then to 300 K in a few ps. r²SCAN+rVV10 then relaxed each glass's atoms and volume at 0 K. Springs kept the hot anions from pairing. So fast a quench leaves more disorder than a real glass has, and the composition may really crystallise or unmix. VASP then calculated the cells in r²SCAN+rVV10 at one k-point, without spin. A cell counts as relaxed if no force is over 0.15 eV/Å. A learned potential proposes how the ions follow a strain or a field, and directions in which it slides are pinned. That can leave one cell's modulus a fifth too high. The moduli are Voigt's averages, an upper bound. Neighbours are counted within 1.32 times the cation's usual distance to its three nearest anions, and their means are over the cations. The mean bond length averages each kind of bond's median. The formation energy is from the elements' crystals and molecules, whose runs had their own cutoff and k-meshes, with no correction. The electrons' responses are plain r²SCAN's. The spectrum is of independent electrons on a finer mesh, with the empty bands raised by HSE06's shift. Tauc's line is fitted where α is 30,000 to 200,000 per cm, and no gap is given where it ends well below the cells' lowest transitions. The index is at 633 nm, from ε∞ in a finite field, with that spectrum's dispersion.", "check_against_measurements": {"summary": "Against measurements on dense films and bulk glasses of oxides and oxynitrides, this method's mean error, and its root-mean-square error in a change, were: density 1% low and 5% (45 cases); Young's modulus 18% low and 21% (29 cases); index 1% high and 3% (34 cases); dielectric constant κ 3% low and 37% (76 cases); Tauc gap 13% low and 23% (31 cases, and 1 with no value). Over amorphous materials of all sorts, they were 1% high and 2% for 50 bond lengths, and 1% high and 13% for 53 coordination numbers. No formation energy or thermal conductivity was compared.", "properties": {"density": {"bar": "met", "least_change_taken_as_resolved": "12%"}, "Young's modulus": {"bar": "missed, with an error in a change of 21% (23% among films), against a bar of 11% and 64% for predicting no change", "least_change_taken_as_resolved": "26%"}, "refractive index": {"bar": "missed, with an error in a change of 4.1% among films, against a bar of 3.5% and 19% for predicting no change", "least_change_taken_as_resolved": "7%"}, "dielectric constant κ": {"bar": "missed, with an error in a change of 37% (45% among films), against a bar of 15% and 90% for predicting no change", "least_change_taken_as_resolved": "45%"}, "Tauc gap": {"bar": "missed, with an error in a change of 23%, against a bar of 9% and 39% for predicting no change", "least_change_taken_as_resolved": "26%"}, "mean bond length": {"bar": "missed, with an error in a change of 2.7% among films, against a bar of 2% and 22% for predicting no change", "least_change_taken_as_resolved": "4%"}, "mean coordination number": {"bar": "missed, with an error in a change of 13% (15% among films), against a bar of 10% and 69% for predicting no change", "least_change_taken_as_resolved": "17%"}}}, "caution": "Some of these results are doubtful; see the notes after them.", "density_g_per_cm3": {"mean": 2.97, "standard_error": 0.028, "cells": 6}, "youngs_modulus_gpa": {"mean": 236.902, "standard_error": 5.296, "cells": 6}, "refractive_index": {"mean": 1.992, "standard_error": 0.009, "cells": 4}, "static_dielectric_constant": {"mean": 8.001, "standard_error": 0.204, "cells": 4}, "tauc_gap_ev": {"mean": 4.521, "standard_error": 0.155, "cells": 4}, "mean_coordination": {"mean": 3.976, "standard_error": 0.014, "cells": 6}, "mean_bond_length_angstrom": {"mean": 1.717, "standard_error": 0.002, "cells": 6}, "formation_energy_ev_per_atom": {"mean": -1.227, "standard_error": 0.017, "cells": 6}, "reuss_lower_bound_on_youngs_modulus_gpa": 223.225, "neighbours": {"B": {"N": {"number": 2.8, "median_distance_angstrom": 1.47}, "O": {"number": 0.2, "median_distance_angstrom": 1.399}}, "N": {"B": {"number": 0.184, "median_distance_angstrom": 1.47}, "Si": {"number": 2.845, "median_distance_angstrom": 1.741}}, "O": {"B": {"number": 0.105, "median_distance_angstrom": 1.399}, "Si": {"number": 2.026, "median_distance_angstrom": 1.649}}, "Si": {"N": {"number": 3.728, "median_distance_angstrom": 1.741}, "O": {"number": 0.332, "median_distance_angstrom": 1.649}}}, "spectrum": {"note": "Near and below the gap it includes the defect states that so fast a quench leaves.", "photon_energy_ev": [3.5, 4.0, 4.5, 5.0, 5.5, 6.0, 6.5, 7.0, 7.5], "epsilon_2": [0.0, 0.003, 0.028, 0.179, 0.378, 0.788, 1.261, 1.897, 2.371]}, "notes_on_the_results": {"known_limit": "Over the 6 cells of amorphous Si₉₂B₈ oxynitride with 89% N, 2 of the 20 B atoms have only two neighbours. The learned potential's fast quench often leaves such atoms, so boron's coordination here, and the properties that depend on it, needn't be a real glass's.", "remarks": ["HSE06's highest filled and lowest empty levels at Γ, which may be a defect's, lie 4.68, 3.79, 4.29, 4.53 eV apart in the cells. It puts the six levels on each side of the gap 0.92 eV further apart, on average, than r²SCAN does.", "Tauc's line is fitted to the cells' mean r²SCAN spectrum of independent electrons, raised by that much, where α is 30,000 to 200,000 cm⁻¹. α first reaches 10,000 cm⁻¹ at 4.80 eV and 100,000 cm⁻¹ at 6.00 eV.", "The cells' own indices are 2.000, 1.986, 2.011, 1.969, and those cells' mean density is 2.979 g/cm³."]}, "run_times": ["melt and quench on the learned potential PET-MAD-S 1.6 (with VASP's single points, to correct its pressure), 6 runs (97 to 101 atoms): 5,475 to 8,568 s each on 4 vCPUs (AMD EPYC).", "r²SCAN+rVV10 relaxation in VASP, 6 runs (97 to 101 atoms): 174 to 308 s each on 16 vCPUs (AMD EPYC, Intel Xeon).", "r²SCAN response to a field in VASP, 4 runs (97 to 101 atoms): 347 to 1,244 s each on 16 vCPUs (AMD EPYC, Intel Xeon).", "r²SCAN+rVV10 force constants in VASP, 4 runs (97 to 101 atoms): 292 to 505 s each on 16 vCPUs (AMD EPYC, Intel Xeon).", "r²SCAN+rVV10 elastic constants in VASP, 6 runs (97 to 101 atoms): 478 to 1,471 s each on 16 vCPUs (AMD EPYC, Intel Xeon).", "HSE06 levels in VASP, 4 runs (97 to 101 atoms): 94 to 135 s each on 16 vCPUs (AMD EPYC, Intel Xeon).", "r²SCAN optical spectrum in VASP, 4 runs (97 to 101 atoms): 189 to 617 s each on 16 vCPUs (AMD EPYC)."]}